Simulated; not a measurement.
{"material": "amorphous Sr₀.₆Ta₀.₄O₁.₆ on monolayer MoS₂", "family": "amorphous insulators on monolayer channels", "design": {"channel": "MoS2", "host": "Sr", "guest": "Ta", "share": 0.4, "nitrogen": 0}, "what": "one periodic stack of amorphous Sr₀.₆Ta₀.₄O₁.₆ and monolayer MoS₂, with two interfaces", "formula": "Mo12Sr24Ta16H8O68S24", "method": "A stack is periodic, with one perfect trigonal prismatic sheet of 12 formula units between the two faces of a film of the insulator. The film was melted and quenched alone by the learned potential PET-MAD, with every mass set to 25 u, and four hydrogens on each face, which extra anions balance (two H₂O in an oxide). Restraints kept it within 21 Å, the anions apart, and each hydrogen on an anion near its face. That potential, with D3's dispersion, laid the sheet on the film and set the stack's height. Then r²SCAN+rVV10 relaxed its atoms for up to about eight steps at Γ, and r²SCAN at one other k-point lined up the sheet and the film's middle by the potentials at their atoms. The insulator's edges are medians over 6 cells of the glass alone, which PET-MAD quenched and r²SCAN relaxed. They are from PBE0 with 1/ε∞ of exact exchange, in one snapshot of PET-MAD's zero-point and 300 K vibrations. The sheet is cut from the 2H crystal, as r²SCAN+rVV10 relaxes that. Its edges are the free sheet's in HSE06, each moved as spin–orbit coupling moves r²SCAN's. The code is our DFT code, but for the crystal, the spin–orbit shifts and the glass's ε∞, which are VASP's.", "check_against_measurements": {"summary": "This method failed its check, against 20 barriers for holes by photoemission on MoS₂ and WS₂ of one or more layers. A change of insulator was 1.31 eV off (root mean square), where 0.5 was allowed and predicting no change gives 1.28. The values were 1.0 eV off, and the worst, one each of TiO₂ and ZnO, 2.5 eV. Three changes of channel on silica were 0.95 eV off, against 0.57. Six conduction edges by internal photoemission were from 0.4 eV too low to 1.4 eV too high. These figures are from before hydrogen was tethered to the anions in the melt. The channel's gap, which the barrier for electrons subtracts, is unchecked, as are the density, the permittivity and the bonds.", "properties": {}}, "caveats": ["The barriers rest on the dipoles of the film's faces, which the potential and the assumed amount of hydrogen set, and the standard errors leave that out. The potential feels no long-range field, and nothing keeps a film unpolarised. So a stack's barriers are for the film's middle, between faces whose own can differ by 2 eV. An insulator that is grown on a sheet may meet it quite differently, and its screening of the sheet's gap isn't included.", "A stack has a gap if r²SCAN gives it over 0.3 eV at its one k-point. The others are averaged in, and the mean is unsound if they are the majority.", "By our own rule, a cell is partly crystallised if its cations' strongest Bragg peak is over half a perfect crystal's. Glassy ones have 0.15 to 0.4 of it, and some lie between.", "The hybrid's gaps of these glasses can miss those of real films by about 2 eV either way. Silica's is 9.9 eV against a measured 8.9 (Afanas'ev and Stesmans, 2000).", "The quick quench leaves defects in some films, such as molecules of water, or silicon with under four anions."], "this_stack": {"electron_barrier_ev": 3.494, "hole_barrier_ev": 0.577, "r2scan_gap_at_one_k_point_ev": 0.994}, "mean_of_all_stacks": {"electron_barrier_ev": 3.399, "hole_barrier_ev": 0.674, "percent_with_a_gap": 100.0}, "partly_crystallised": false, "strongest_bragg_peak_of_the_cations": 0.26, "closest_pair_across_without_hydrogen": {"atoms": "S–O", "angstrom": 2.87}, "hydrogens_on_no_anion": 0, "oxygens_with_two_or_more_hydrogens": 1, "quench_ps": 15.3, "structure_from_learned_potential": {"lattice_angstrom": [[11.0, 0.0, 0.0], [-5.5, 9.526, 0.0], [0.0, 0.0, 25.556]], "sites_fractional": [["Mo", 0.1741, 0.6793, 0.0537], ["S", 0.8386, 0.344, 0.994], ["S", 0.8408, 0.348, 0.1154], ["Mo", 0.3394, 0.0141, 0.0553], ["S", 0.0055, 0.6797, 0.9931], ["S", 0.0053, 0.68, 0.1124], ["Mo", 0.1725, 0.1797, 0.0541], ["S", 0.8389, 0.8478, 0.9928], ["S", 0.8384, 0.8468, 0.1143], ["Mo", 0.3397, 0.5128, 0.0543], ["S", 0.0061, 0.1799, 0.9935], ["S", 0.0065, 0.18, 0.1154], ["Mo", 0.5068, 0.8467, 0.0559], ["S", 0.1731, 0.5112, 0.9933], ["S", 0.1732, 0.5135, 0.1151], ["Mo", 0.5064, 0.3464, 0.0541], ["S", 0.1745, 0.0141, 0.9934], ["S", 0.1714, 0.0134, 0.1152], ["Mo", 0.6724, 0.6796, 0.0539], ["S", 0.34, 0.3462, 0.9934], ["S", 0.3404, 0.3464, 0.1143], ["Mo", 0.8396, 0.0141, 0.0544], ["S", 0.5052, 0.6806, 0.9939], ["S", 0.5066, 0.6786, 0.1157], ["Mo", 0.6727, 0.1795, 0.0555], ["S", 0.3425, 0.8501, 0.9956], ["S", 0.3379, 0.8459, 0.1158], ["Mo", 0.8376, 0.511, 0.0536], ["S", 0.5061, 0.1789, 0.9943], ["S", 0.506, 0.1814, 0.1157], ["Mo", 0.0057, 0.8484, 0.0536], ["S", 0.6716, 0.512, 0.9928], ["S", 0.6735, 0.5139, 0.1149], ["Mo", 0.0064, 0.3457, 0.0546], ["S", 0.6721, 0.0136, 0.9947], ["S", 0.674, 0.0134, 0.1162], ["O", 0.4254, 0.6376, 0.7966], ["Ta", 0.6921, 0.3996, 0.6715], ["O", 0.3205, 0.2135, 0.479], ["O", 0.2302, 0.8743, 0.6552], ["Sr", 0.4096, 0.4106, 0.3898], ["Sr", 0.0588, 0.4847, 0.3513], ["O", 0.8365, 0.5207, 0.6266], ["Ta", 0.4768, 0.7646, 0.7414], ["Ta", 0.1002, 0.7742, 0.4392], ["O", 0.2413, 0.8931, 0.2439], ["O", 0.5301, 0.8488, 0.5158], ["O", 0.5918, 0.1081, 0.4359], ["O", 0.5336, 0.0795, 0.2491], ["O", 0.6092, 0.3752, 0.4065], ["Sr", 0.4156, 0.579, 0.2757], ["Ta", 0.8829, 0.4129, 0.7695], ["O", 0.7989, 0.6899, 0.3903], ["O", 0.7413, 0.3152, 0.341], ["O", 0.9328, 0.7682, 0.2112], ["O", 0.0987, 0.0829, 0.2489], ["O", 0.3348, 0.3187, 0.5846], ["Ta", 0.3307, 0.4172, 0.5254], ["O", 0.3525, 0.7087, 0.6835], ["O", 0.0103, 0.0885, 0.3518], ["Ta", 0.6828, 0.8637, 0.5516], ["Ta", 0.0727, 0.2477, 0.7204], ["Sr", 0.4998, 0.0608, 0.8084], ["O", 0.5976, 0.2205, 0.6403], ["Ta", 0.2431, 0.0434, 0.5136], ["O", 0.3659, 0.3354, 0.816], ["Sr", 0.4458, 0.8238, 0.4276], ["O", 0.2826, 0.3509, 0.2359], ["O", 0.8426, 0.3329, 0.6941], ["O", 0.7493, 0.2641, 0.8043], ["O", 0.608, 0.7162, 0.717], ["O", 0.0595, 0.8299, 0.746], ["Sr", 0.3497, 0.7918, 0.5888], ["O", 0.4765, 0.5081, 0.4779], ["O", 0.7555, 0.354, 0.4933], ["Sr", 0.0159, 0.4662, 0.4973], ["O", 0.347, 0.5683, 0.5635], ["Sr", 0.374, 0.0831, 0.3865], ["O", 0.743, 0.7321, 0.552], ["O", 0.8298, 0.0383, 0.5329], ["O", 0.4811, 0.6622, 0.3702], ["O", 0.8953, 0.3067, 0.589], ["O", 0.1419, 0.3258, 0.5033], ["Sr", 0.7256, 0.5613, 0.4788], ["O", 0.5494, 0.4371, 0.6756], ["O", 0.7396, 0.8562, 0.3053], ["O", 0.2537, 0.039, 0.8356], ["O", 0.0499, 0.5815, 0.7032], ["O", 0.0985, 0.601, 0.5892], ["Sr", 0.577, 0.5293, 0.7803], ["Ta", 0.7585, 0.5061, 0.3485], ["Sr", 0.3424, 0.1384, 0.6433], ["O", 0.1215, 0.8477, 0.3724], ["O", 0.9004, 0.274, 0.4199], ["O", 0.7135, 0.8966, 0.4145], ["O", 0.1108, 0.3808, 0.6589], ["Ta", 0.6773, 0.7576, 0.366], ["O", 0.1764, 0.6533, 0.4326], ["Sr", 0.9741, 0.7578, 0.581], ["Ta", 0.139, 0.214, 0.304], ["O", 0.2188, 0.7296, 0.8894], ["Sr", 0.7279, 0.0843, 0.3097], ["O", 0.9328, 0.0968, 0.6824], ["Ta", 0.2671, 0.164, 0.7851], ["O", 0.0728, 0.9394, 0.4715], ["O", 0.603, 0.9564, 0.7518], ["Sr", 0.9805, 0.8656, 0.3003], ["O", 0.9052, 0.587, 0.3005], ["Sr", 0.0535, 0.648, 0.2259], ["O", 0.3838, 0.0383, 0.5576], ["Sr", 0.9559, 0.0853, 0.4422], ["Sr", 0.2031, 0.5453, 0.835], ["Sr", 0.0371, 0.1821, 0.586], ["O", 0.9792, 0.6725, 0.4982], ["Ta", 0.7363, 0.2905, 0.4221], ["Sr", 0.8632, 0.8825, 0.7436], ["Sr", 0.3408, 0.145, 0.2334], ["O", 0.6139, 0.5399, 0.3216], ["O", 0.8029, 0.7457, 0.8239], ["O", 0.066, 0.1142, 0.7742], ["Ta", 0.9915, 0.4564, 0.6348], ["O", 0.2368, 0.6629, 0.2895], ["O", 0.0393, 0.3605, 0.7684], ["O", 0.4811, 0.9115, 0.8825], ["O", 0.3893, 0.14, 0.7413], ["O", 0.2201, 0.397, 0.3383], ["O", 0.9894, 0.5557, 0.8164], ["O", 0.4862, 0.8121, 0.2383], ["O", 0.2523, 0.2789, 0.708], ["O", 0.6247, 0.8921, 0.6161], ["O", 0.1298, 0.0225, 0.5736], ["O", 0.886, 0.5197, 0.4072], ["O", 0.3052, 0.2033, 0.3251], ["Sr", 0.6317, 0.141, 0.5384], ["Ta", 0.3723, 0.854, 0.2769], ["Ta", 0.1771, 0.7727, 0.7166], ["O", 0.7531, 0.4743, 0.7429], ["O", 0.979, 0.2648, 0.2771], ["Sr", 0.3834, 0.5058, 0.6513], ["O", 0.4546, 0.9397, 0.3417], ["O", 0.2843, 0.9155, 0.4667], ["O", 0.3074, 0.8059, 0.7716], ["Sr", 0.06, 0.7953, 0.8444], ["Sr", 0.7045, 0.0877, 0.6738], ["H", 0.9804, 0.2665, 0.2395], ["H", 0.2283, 0.323, 0.2043], ["H", 0.5556, 0.0617, 0.2144], ["H", 0.9775, 0.8612, 0.1965], ["H", 0.1948, 0.7068, 0.9256], ["H", 0.5302, 0.9268, 0.9151], ["H", 0.7623, 0.7704, 0.8524], ["H", 0.3784, 0.8391, 0.889]]}, "structure_after_r2scan": {"lattice_angstrom": [[11.0, 0.0, 0.0], [-5.5, 9.526, 0.0], [0.0, 0.0, 25.556]], "sites_fractional": [["Mo", 0.2485, 0.7647, 0.0548], ["S", 0.9138, 0.4302, 0.9947], ["S", 0.9139, 0.4314, 0.1169], ["Mo", 0.4138, 0.0972, 0.0555], ["S", 0.0805, 0.7653, 0.994], ["S", 0.0821, 0.7658, 0.1153], ["Mo", 0.2479, 0.2653, 0.0557], ["S", 0.9135, 0.931, 0.9942], ["S", 0.914, 0.9318, 0.1169], ["Mo", 0.4157, 0.598, 0.0564], ["S", 0.081, 0.2649, 0.9945], ["S", 0.0801, 0.2639, 0.1168], ["Mo", 0.5806, 0.9308, 0.056], ["S", 0.2493, 0.5957, 0.9954], ["S", 0.2476, 0.5986, 0.1173], ["Mo", 0.5814, 0.4314, 0.0554], ["S", 0.2476, 0.0986, 0.9945], ["S", 0.2469, 0.0977, 0.1165], ["Mo", 0.7483, 0.7648, 0.056], ["S", 0.4148, 0.4318, 0.9946], ["S", 0.4158, 0.4313, 0.1169], ["Mo", 0.9137, 0.0974, 0.0553], ["S", 0.5814, 0.7643, 0.995], ["S", 0.5819, 0.765, 0.1176], ["Mo", 0.7469, 0.2639, 0.0559], ["S", 0.4147, 0.9319, 0.9944], ["S", 0.4135, 0.9302, 0.117], ["Mo", 0.9141, 0.598, 0.0553], ["S", 0.5808, 0.264, 0.9945], ["S", 0.5799, 0.264, 0.117], ["Mo", 0.08, 0.9318, 0.0555], ["S", 0.7475, 0.5981, 0.9944], ["S", 0.7486, 0.5984, 0.117], ["Mo", 0.0809, 0.4311, 0.0559], ["S", 0.7465, 0.0975, 0.9945], ["S", 0.7474, 0.0973, 0.117], ["O", 0.392, 0.6059, 0.7973], ["Ta", 0.6584, 0.3611, 0.6765], ["O", 0.2905, 0.1809, 0.479], ["O", 0.1941, 0.8338, 0.6504], ["Sr", 0.3952, 0.3969, 0.3908], ["Sr", 0.0433, 0.4727, 0.3511], ["O", 0.8044, 0.4826, 0.6319], ["Ta", 0.443, 0.7333, 0.7424], ["Ta", 0.0603, 0.7344, 0.4358], ["O", 0.2328, 0.8853, 0.2389], ["O", 0.5002, 0.7944, 0.5092], ["O", 0.5671, 0.0963, 0.4326], ["O", 0.5283, 0.0652, 0.2485], ["O", 0.6072, 0.3806, 0.4086], ["Sr", 0.3999, 0.5665, 0.275], ["Ta", 0.8499, 0.3681, 0.7739], ["O", 0.7792, 0.6892, 0.3908], ["O", 0.7376, 0.3198, 0.3433], ["O", 0.9342, 0.7777, 0.2056], ["O", 0.0897, 0.0736, 0.2476], ["O", 0.3002, 0.2815, 0.5862], ["Ta", 0.2996, 0.3779, 0.5257], ["O", 0.3169, 0.6758, 0.6839], ["O", 0.9916, 0.0756, 0.3502], ["Ta", 0.6526, 0.8351, 0.5498], ["Ta", 0.0383, 0.2016, 0.7195], ["Sr", 0.4713, 0.0269, 0.8112], ["O", 0.5647, 0.1862, 0.6419], ["Ta", 0.211, 0.0058, 0.5109], ["O", 0.3132, 0.3095, 0.8192], ["Sr", 0.4161, 0.8048, 0.4247], ["O", 0.2777, 0.3392, 0.2345], ["O", 0.8064, 0.2914, 0.698], ["O", 0.72, 0.2249, 0.8119], ["O", 0.5731, 0.6838, 0.717], ["O", 0.0303, 0.7846, 0.7408], ["Sr", 0.3172, 0.757, 0.5819], ["O", 0.4527, 0.4746, 0.4813], ["O", 0.7377, 0.341, 0.4937], ["Sr", 0.9985, 0.4433, 0.5], ["O", 0.3084, 0.5271, 0.5632], ["Sr", 0.3306, 0.0449, 0.387], ["O", 0.723, 0.712, 0.5569], ["O", 0.7947, 0.0112, 0.5289], ["O", 0.4614, 0.6466, 0.3699], ["O", 0.8557, 0.2635, 0.5918], ["O", 0.1101, 0.2891, 0.5027], ["Sr", 0.7087, 0.5513, 0.4827], ["O", 0.525, 0.4124, 0.679], ["O", 0.7151, 0.8379, 0.3004], ["O", 0.2303, 0.0113, 0.835], ["O", 0.0209, 0.5365, 0.7055], ["O", 0.0647, 0.558, 0.5927], ["Sr", 0.5414, 0.4928, 0.7801], ["Ta", 0.7478, 0.5067, 0.3498], ["Sr", 0.3103, 0.0998, 0.6415], ["O", 0.1037, 0.8254, 0.3702], ["O", 0.879, 0.265, 0.419], ["O", 0.6933, 0.9046, 0.4043], ["O", 0.0741, 0.3352, 0.6596], ["Ta", 0.6567, 0.751, 0.3636], ["O", 0.1538, 0.6265, 0.4326], ["Sr", 0.9509, 0.7254, 0.5885], ["Ta", 0.1239, 0.2021, 0.3038], ["O", 0.2101, 0.6917, 0.8843], ["Sr", 0.7186, 0.0732, 0.3194], ["O", 0.8994, 0.0502, 0.6808], ["Ta", 0.2421, 0.1398, 0.7858], ["O", 0.0456, 0.9115, 0.4645], ["O", 0.5706, 0.9244, 0.7524], ["Sr", 0.9602, 0.8546, 0.3002], ["O", 0.8878, 0.5853, 0.2988], ["Sr", 0.0386, 0.6405, 0.2261], ["O", 0.3563, 0.0086, 0.5559], ["Sr", 0.9364, 0.0701, 0.4422], ["Sr", 0.1729, 0.4767, 0.837], ["Sr", 0.0025, 0.1425, 0.585], ["O", 0.9658, 0.6563, 0.5036], ["Ta", 0.7119, 0.2768, 0.423], ["Sr", 0.8358, 0.8362, 0.7403], ["Sr", 0.3392, 0.1399, 0.2386], ["O", 0.5991, 0.5287, 0.3214], ["O", 0.7783, 0.7061, 0.8224], ["O", 0.0371, 0.0666, 0.772], ["Ta", 0.9543, 0.4139, 0.6377], ["O", 0.2206, 0.6532, 0.2866], ["O", 0.9998, 0.306, 0.7693], ["O", 0.4718, 0.8654, 0.879], ["O", 0.3855, 0.1396, 0.7465], ["O", 0.2056, 0.3848, 0.3366], ["O", 0.9684, 0.5091, 0.8193], ["O", 0.4623, 0.789, 0.2302], ["O", 0.2228, 0.2417, 0.7092], ["O", 0.5808, 0.8701, 0.6102], ["O", 0.0956, 0.9827, 0.571], ["O", 0.89, 0.543, 0.4076], ["O", 0.2867, 0.1875, 0.327], ["Sr", 0.6109, 0.1284, 0.5425], ["Ta", 0.3612, 0.8428, 0.2717], ["Ta", 0.152, 0.7303, 0.7118], ["O", 0.7213, 0.4334, 0.7484], ["O", 0.9644, 0.251, 0.2762], ["Sr", 0.3496, 0.4704, 0.6518], ["O", 0.4356, 0.9225, 0.338], ["O", 0.2539, 0.8818, 0.4662], ["O", 0.279, 0.7833, 0.7695], ["Sr", 0.0489, 0.7563, 0.8363], ["Sr", 0.6728, 0.0493, 0.6739], ["H", 0.9518, 0.2369, 0.239], ["H", 0.2154, 0.3008, 0.2051], ["H", 0.5616, 0.0521, 0.2153], ["H", 0.9958, 0.8775, 0.2005], ["H", 0.1819, 0.6835, 0.9204], ["H", 0.5182, 0.8397, 0.9047], ["H", 0.7455, 0.7414, 0.8503], ["H", 0.367, 0.7919, 0.8831]]}, "definitions": "The barrier for holes is the channel's valence edge less the insulator's, and that for electrons is the insulator's conduction edge less the channel's. By our own rule, the glass's valence edge passes over one filled level for every 20 anions, which in oxides usually puts it 0.2 to 0.7 eV under the highest, and with nitrogen can put it further. Its conduction edge passes over up to as many empty levels that are spread over fewer than ten atoms.", "run_times": ["r²SCAN and HSE06 on the channel in our DFT code, 2 runs (3 to 12 atoms): 8 to 30 s each on 16 vCPUs (AMD EPYC, Intel Xeon).", "melt, quench and vibrations of the glass with PET-MAD, 6 runs (104 atoms): 2,223 to 2,954 s each on 4 vCPUs (AMD EPYC).", "r²SCAN relaxation of the glass in our DFT code, 6 runs (104 atoms): 167 to 684 s each on 16 vCPUs (AMD EPYC).", "levels of the glass in our DFT code, once with HSE06 and twice with dielectric-dependent PBE0, 6 runs (104 atoms): 292 to 450 s each on 16 vCPUs (AMD EPYC).", "melt and quench of the film with PET-MAD, 16 runs (116 atoms): 788 to 2,060 s each on 4 vCPUs (AMD EPYC, Intel Xeon).", "relaxation of the sheet on the film with PET-MAD and D3, 16 runs (152 atoms): 304 to 1,054 s each on 4 vCPUs (AMD EPYC, Intel Xeon).", "r²SCAN+rVV10 relaxation of the stack in our DFT code, 16 runs (152 atoms): 74 to 151 s each on 16 vCPUs (AMD EPYC, Intel Xeon)."]}